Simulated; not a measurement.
{"formula": "Gd(SH)3", "space_group": "P6_3/m", "property": "magnetic ground state among collinear orders", "method": {"name": "r²SCAN", "program": "dft", "known_error": "On compounds whose moments are Gd's in our tests, it told rightly whether a magnet has a net moment or is an antiferromagnet in 74 of 88, and gave a net moment to 14 of the 68 antiferromagnets. Its competing phases and elements may have used any of our builds. Put on one zero, their energies agreed within 0.13 meV per atom in nine of ten, but about one magnetic run in fifty ended in another state."}, "notes": ["The moments are spins alone, and a site's is that within a sphere whose radius is about 0.4 of its atom's shortest bond.", "The gap in r²SCAN is typically 20 to 30% too narrow, by our tests."], "caution": "Some of these results are doubtful; see the notes after them.", "structure": {"cell": {"a": 7.863, "c": 4.216}, "sites": [["Gd", "2c", "1/3", "2/3", 0.25], ["H", "6h", 0.2499, 0.1128, 0.25], ["S", "6h", 0.405, 0.0851, 0.25]], "relaxed_in": "r²SCAN", "starting_structure": "a calculated one, made by putting other elements into a structure from the Materials Project or the Crystallography Open Database and relaxing it with the learned potential PET-OMat"}, "values": {"magnetic_order": "ferromagnetic", "kind_of_order_is_decided_in_this_method": true, "net_moment_μB_per_formula_unit": 7.0, "magnetisation_T": 0.72, "site_moments_μB": {"Gd": 7.0}, "list_of_orders": [{"order": "parallel spins", "energy_meV_per_magnetic_atom": 0}, {"order": "spins opposed in all of the Gd–Gd pairs at 4.22 Å and half at 5.01 Å", "energy_meV_per_magnetic_atom": 0.6}, {"order": "spins opposed in none of the Gd–Gd pairs at 4.22 Å and 1/3 at 5.01 Å", "energy_meV_per_magnetic_atom": 0.6}, {"order": "spins opposed in none of the Gd–Gd pairs at 4.22 Å and 2/3 at 5.01 Å", "energy_meV_per_magnetic_atom": 1.3}]}, "ground_state": {"method": "r²SCAN", "program": "dft", "energy_above_hull_meV_per_atom": 6}, "notes_on_the_results": {"notes": ["By their coarse meshes of k-points, the list's energies can be several meV off.", "This is the lowest state found from five collinear starts. The list's distances and energies, per Gd, are from rougher runs with fewer k-points, on the structure relaxed from parallel spins. With the full k-points, and relaxed only where that promised a gain, the best other state lies 0.6 meV per Gd higher. The list leaves out further states, from +2.1 up."]}}